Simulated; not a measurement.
{"film": "amorphous TiO₂", "guest": "Os", "charge": "+4", "method": "Plane-wave PAW DFT in our DFT code, at Γ, in fixed periodic cells with one added atom of the guest. Many starts were proposed by a learned potential, and r²SCAN found every structure here, with a cutoff of 330 eV, coarse grids and a held total spin. Energies are single points at those structures, with a free spin and the program's search for lower electronic states, in r²SCAN, r²SCAN+rVV10 and PBEsol at 570 eV, and in HSE06 and DD-PBE0 at 510 eV. (The cutoffs are smooth, and the program's warnings quote their upper ends, 10% higher.) Another method may prefer another site, spin or path than r²SCAN's. DD-PBE0 is PBE0 with 1/ε∞ of exact exchange, here 0.18. A full shell with a wide gap was tested for a magnetic state only in r²SCAN. There is no spin–orbit coupling, and no thermal or zero-point term. A cell's highest filled and lowest empty Kohn–Sham levels are given where they lie at the guest, shifted for its images, which can put them outside the gap.", "cells": "The film is modelled by 6 periodic cells, with no surface, which were chosen from 8 for a low energy and a wide gap. First the learned potential PET-MAD-S 1.6 quenched them from the melt at a median rate of about 50 K/ps, with springs to keep hot anions from pairing. r²SCAN, in an earlier build of our DFT code, then aged each by keeping whichever of over 100 local disturbances lowered it, and r²SCAN+rVV10 relaxed it to zero stress. This record uses 3 of them.", "check_against_measurements": "This film and charge haven't been checked. In the method's main check, which it missed, singly charged ions' barriers in SiO₂ and As₂Se₃ were about a quarter too low. Six looser comparisons were from 56% too low to 31% too high, and four disputed or doubtful measurements were missed by factors of 2 to 9.", "known_errors": "Cells' barriers scatter by a median 21% of their mean. A missed chain leaves a barrier too high, and a missed site too low. Searched twice as hard from another seed, 11 barriers under 2.8 eV moved by a mean of 7% (37% at worst). Higher ones are usually too high: 11 moved by a mean of 12% (39% at worst), mostly downwards. The RPA, at r²SCAN's structures, differed from 113 full shells' barriers by a mean of 4%, and VASP's r²SCAN from 14 barriers by 1%. In cells four times as large, 9 barriers at charge +1 moved by a mean of 1.4%, and 3 other saddles weren't found again. Real films have rarer and deeper traps, and other defects, than a few small cells do.", "film_alone": {"atoms_in_a_cell": {"O": 72, "Ti": 36}, "density_g_per_cm3": 3.83, "r²SCAN_permittivity_at_Γ_as_a_median_of_three_cells": {"static": 33.0, "optical": 5.44}, "gap_at_Γ_eV": {"r²SCAN": 3.01, "r²SCAN+rVV10": 3.01, "PBEsol": 2.63, "HSE06": 4.2, "DD-PBE0": 4.3}}, "definitions": "A cell's barrier is the highest top on the lowest chain of hops found that takes the guest from its lowest site to a site at least 10 Å away, and counts from the lowest site. The search, in r²SCAN, pulled the guest from the low sites in many directions, ran elastic bands between some of them, converged the saddles that mattered, and relaxed to both sides of each. The other methods were run only at the first site and r²SCAN's one or two highest tops, so they can miss their own highest. It's that atom's own barrier, with no field and no other defect. The charge is the whole cell's, and the barrier has no correction for its images. The film's strain energy is that of its atoms as they stand, with the guest taken away, over the untouched film. Its lasting change compares the last site with the first, each emptied and relaxed. Two of the film's atoms count as bonded up to 0.33 Å over their covalent radii's sum, unless both are Si, Ge, B or P and they share two or more N, O or C neighbours. A bond is listed as broken or made only if their distance also changes by over 0.5 Å, and a metal's contacts with metals, Si or Ge aren't listed.", "this_charge's_mean_energy_over_the_stablest_at_mid-gap_eV": {"r²SCAN": 0.0, "HSE06": 0.0}, "methods_spread_percent_of_r²SCAN's": 5, "methods_agree_on_the_cells'_order": true, "rates": {"about": "log₁₀ of the rate a second of such a move, from each method's mean barrier, with an assumed prefactor of 10¹³ a second, no field, and the film and the charge unchanged. An error of 0.2 eV is 1.5 powers of ten at 400 °C.", "100 °C": {"r²SCAN": -34.0, "r²SCAN+rVV10": -34.3, "PBEsol": -32.8, "HSE06": -34.9, "DD-PBE0": -33.9, "r²SCAN's_slowest_and_fastest_cells": [-39.5, -23.5]}, "400 °C": {"r²SCAN": -13.1, "r²SCAN+rVV10": -13.2, "PBEsol": -12.4, "HSE06": -13.6, "DD-PBE0": -13.0, "r²SCAN's_slowest_and_fastest_cells": [-16.1, -7.2]}}, "by_cell": {"cell 1": {"search": "5 paths that a learned potential proposed, 726 pulls and 28 bands met 476 sites and 56 converged saddles, in 30,516 force calls, of which the last 4,737 gained little or nothing.", "r²SCAN": {"lowest_site": {"film's_bonds_changed": {"broken": {"Ti–O": 4}, "made": {"Ti–O": 3}}, "neighbours_Å": "O 1.91, O 1.98, O 2.00, O 2.01, O 2.01, O 2.11", "guest's_Bader_charge_e": 2.08, "cell's_moment_μB": 2.0, "guest's_Hirshfeld_moment_μB": 1.35, "highest_filled_level": {"over_the_film's_valence_edge_eV": 1.27, "share_on_the_guest": 0.51}, "lowest_empty_level": {"over_the_film's_valence_edge_eV": 2.06, "share_on_the_guest": 0.5}, "film's_strain_energy_eV": 6.08}, "highest_top": {"distance_from_the_lowest_site_Å": 6.8, "film's_bonds_changed_since_then": {"broken": {"Ti–O": 5}, "made": {"Ti–O": 9}}, "guest's_Bader_charge_e": 1.95, "cell's_moment_μB": 2.0, "guest's_Hirshfeld_moment_μB": 1.33, "highest_filled_level": {"over_the_film's_valence_edge_eV": 0.98, "share_on_the_guest": 0.47}, "lowest_empty_level": {"over_the_film's_valence_edge_eV": 2.14, "share_on_the_guest": 0.47}, "film's_strain_energy_eV": 7.78}, "hops": [{"top_eV": 2.65, "neighbours_at_the_top_Å": "O 1.75, O 1.90, O 1.97, O 2.11, O 2.31, Ti 2.45", "next_site_eV": 1.06, "guest_moves_Å": 3.3, "film's_largest_move_Å": 1.2, "lesser_sites_passed": 3}, {"top_eV": 2.37, "neighbours_at_the_top_Å": "O 1.75, O 1.94, O 2.05, O 2.15, O 2.65, O 2.68", "next_site_eV": 0.41, "neighbours_there_Å": "O 1.90, O 1.95, O 2.05, O 2.09, O 2.11, O 2.14", "guest_moves_Å": 1.5, "film's_largest_move_Å": 1.0, "lesser_sites_passed": 1}, {"top_eV": 1.95, "top_is": "the highest point of a pull or a band, as no saddle converged", "next_site_eV": 0.39, "guest_moves_Å": 1.5, "film's_largest_move_Å": 0.9, "lesser_sites_passed": 5}, {"top_eV": 2.01, "neighbours_at_the_top_Å": "O 1.84, O 1.87, O 2.00, O 2.03, O 2.15, O 2.67", "next_site_eV": 0.63, "neighbours_there_Å": "O 1.84, O 1.98, O 2.06, O 2.12, O 2.15, O 2.23", "guest_moves_Å": 1.5, "film's_largest_move_Å": 1.0, "lesser_sites_passed": 5}, {"top_eV": 2.7, "next_site_eV": 0.34, "neighbours_there_Å": "O 1.95, O 1.98, O 2.00, O 2.01, O 2.05, O 2.19", "guest_moves_Å": 6.4, "film's_largest_move_Å": 0.8, "lesser_sites_passed": 16}, {"top_eV": 2.55, "neighbours_at_the_top_Å": "O 1.86, O 1.89, O 1.93, O 2.06, O 2.67", "next_site_eV": 1.7, "neighbours_there_Å": "O 1.96, O 2.00, O 2.02, O 2.07, O 2.10, O 2.14", "guest_moves_Å": 3.7, "film's_largest_move_Å": 1.1, "lesser_sites_passed": 4}], "film's_bonds_changed_at_the_end": {"broken": {"Ti–O": 3}, "made": {"Ti–O": 4}}, "lasting_change_in_the_film_eV": -0.28}}, "cell 2": {"search": "330 pulls and 17 bands met 266 sites and 20 converged saddles, in 16,279 force calls, of which the last 5,246 gained little or nothing.", "r²SCAN": {"lowest_site": {"film's_bonds_changed": {"broken": {"Ti–O": 12}, "made": {"Ti–O": 9}}, "neighbours_Å": "O 1.82, O 1.97, O 2.01, O 2.02, O 2.08, O 2.10", "guest's_Bader_charge_e": 2.07, "cell's_moment_μB": 2.0, "guest's_Hirshfeld_moment_μB": 1.22, "highest_filled_level": {"over_the_film's_valence_edge_eV": 1.28, "share_on_the_guest": 0.43}, "lowest_empty_level": {"over_the_film's_valence_edge_eV": 2.43, "share_on_the_guest": 0.32}, "film's_strain_energy_eV": 7.67}, "highest_top": {"distance_from_the_lowest_site_Å": 2.4, "film's_bonds_changed_since_then": {"broken": {"Ti–O": 7}, "made": {"Ti–O": 5}}, "guest's_Bader_charge_e": 1.85, "cell's_moment_μB": 2.0, "guest's_Hirshfeld_moment_μB": 1.26, "highest_filled_level": {"over_the_film's_valence_edge_eV": 1.46, "share_on_the_guest": 0.46}, "lowest_empty_level": {"over_the_film's_valence_edge_eV": 2.21, "share_on_the_guest": 0.43}, "film's_strain_energy_eV": 9.3}, "hops": [{"top_eV": 3.89, "next_site_eV": 2.79, "guest_moves_Å": 2.4, "film's_largest_move_Å": 1.3, "lesser_sites_passed": 2}, {"top_eV": 3.58, "top_is": "the highest point of a pull or a band, as no saddle converged", "next_site_eV": 2.53, "neighbours_there_Å": "O 1.74, O 1.94, O 2.04, O 2.06, O 2.12, O 2.35", "guest_moves_Å": 1.6, "film's_largest_move_Å": 2.5}, {"top_eV": 3.5, "top_is": "the highest point of a pull or a band, as no saddle converged", "next_site_eV": 0.82, "guest_moves_Å": 2.1, "film's_largest_move_Å": 1.3, "lesser_sites_passed": 3}, {"top_eV": 3.18, "neighbours_at_the_top_Å": "O 1.69, O 1.96, O 2.05, O 2.40", "next_site_eV": 0.47, "neighbours_there_Å": "O 1.77, O 1.91, O 2.00, O 2.00, O 2.21", "guest_moves_Å": 6.0, "film's_largest_move_Å": 3.9, "lesser_sites_passed": 5}, {"top_eV": 3.23, "top_is": "the highest point of a pull or a band, as no saddle converged", "neighbours_at_the_top_Å": "O 1.86, O 1.90, O 2.01, O 2.03, O 2.09", "next_site_eV": 0.96, "guest_moves_Å": 3.0, "film's_largest_move_Å": 1.4, "lesser_sites_passed": 3}, {"top_eV": 1.79, "next_site_eV": 0.14, "neighbours_there_Å": "O 1.93, O 1.97, O 2.00, O 2.00, O 2.10, O 2.20", "guest_moves_Å": 2.0, "film's_largest_move_Å": 1.3, "lesser_sites_passed": 2}], "film's_bonds_changed_at_the_end": {"broken": {"Ti–O": 10}, "made": {"Ti–O": 12}}, "lasting_change_in_the_film_eV": -0.64}}}, "doubts": ["Some of these results are doubtful; see the notes after them."], "notes_on_the_results": {"doubts": ["At the highest top in cell 2, the state in PBEsol has a moment of about 0 μB, but the structure was found with 2.", "The highest top in cell 3 is the highest point of a pull or a band, as no saddle converged, so it's rough, and more often too high than too low.", "In cell 3 the guest leaves the film damaged, so a lower way probably exists, which may be a collective one."]}, "run_times": ["further relaxations at one charge, in r²SCAN at the searches' cutoff, in our DFT code, 3 runs (109 atoms): 127 to 210 s each on one H100.", "a stretch of the search for hops, in r²SCAN at the searches' cutoff, in our DFT code, 8 runs (109 atoms): 492 to 3,042 s each on one H100.", "searches for saddles and their ends with a learned potential, and not DFT, 6 runs (109 atoms): 408 to 903 s each on one shared H100.", "saddles from proposed paths, in r²SCAN at the searches' cutoff, in our DFT code (109 atoms): 235 s on one H100.", "bands that could complete a lower chain, in r²SCAN at the searches' cutoff, in our DFT code, 4 runs (109 atoms): 74 to 152 s each on one H100.", "single points in r²SCAN, with the search for lower states, in our DFT code, 12 runs (108 to 109 atoms): 78 to 2,926 s each on 8 vCPUs (AMD EPYC 9755).", "single points in r²SCAN, then r²SCAN+rVV10, then PBEsol, with the search for lower states, in our DFT code, 8 runs (109 atoms): 268 to 1,418 s each on 8 vCPUs (AMD EPYC 9755).", "single points in HSE06, then DD-PBE0, with the search for lower states, in our DFT code, 8 runs (109 atoms): 34 to 106 s each on one H100.", "relaxations of the film with the guest taken out, in r²SCAN at the searches' cutoff, in our DFT code, 3 runs (108 atoms): 204 to 404 s each on 4 vCPUs (AMD EPYC 9755)."]}